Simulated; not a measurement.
{"formula": "CaPt4P6", "space_group": "C2/c", "property": "band gap", "method": {"name": "HSE06, without phonons or spin–orbit coupling, but for the values that name the coupling", "program": "dft", "known_error": "In our tests on nine compounds of Pd, Pt or Ir without moments, none an oxide, fluoride or chloride, HSE06 missed the measured gap by 0.3 eV on average, either way."}, "notes": ["HSE06's band edges were sought on its k-mesh, at points where the ground state's bands lie at or near their edges, and where its own levels pointed to a narrower gap. So a place that symmetry doesn't fix is usually taken from those bands, and is only rough.", "The change that spin–orbit coupling makes to the gap is from HSE06 made self-consistent with it.", "Coordinates of k are in the reciprocal axes of the conventional cell."], "values": {"band_gap_eV": 0.65, "gap_type": "indirect", "valence_top_at": "near k = (0.4, 0.4, 0)", "conduction_bottom_at": "near k = (0.5, 0, 0)", "least_direct_gap_eV": 0.86, "least_direct_gap_at": "near k = (0.62, 0, −0.06)", "band_gap_with_spin_orbit_eV": 0.72, "least_direct_gap_with_spin_orbit_eV": 0.89}, "structure": {"cell": {"a": 8.194, "b": 7.996, "c": 11.469, "beta": 90.79}, "sites": [["Ca", "4e", 0, 0.0905, 0.25], ["Pt", "4a", 0, 0, 0], ["Pt", "4b", 0, 0.5, 0], ["Pt", "8f", 0.218, 0.2113, 0.7502], ["P", "8f", 0.1103, 0.4816, 0.6948], ["P", "8f", 0.1374, 0.2465, 0.9483], ["P", "8f", 0.2482, 0.3638, 0.4461]], "relaxed_in": "r²SCAN", "starting_structure": "a guess, made by putting other elements into another crystal's structure, and relaxing or resizing it with learned potentials"}, "ground_state": {"method": "r²SCAN", "program": "dft", "energy_above_hull_meV_per_atom": 0, "band_gap_eV": 0.41, "band_gap_with_spin_orbit_eV": 0.47, "magnetic_order": "none"}, "run_times": {"this_property": ["HSE06 single point with band energies, 2 runs (22 atoms): 20 s (16 k-points, bands at 2 k-points) and 46 s (48 k-points, bands at 8 k-points) on 16 vCPUs (AMD EPYC).", "HSE06+SOC single point with band energies (22 atoms, 16 k-points, bands at 2 k-points): 1.9 min on 32 vCPUs (AMD EPYC).", "Together these used 79 vCPU-minutes."]}}